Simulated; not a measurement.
{"formula": "Sr2PdSb", "space_group": "P2_1/m", "property": "electric field gradients and quadrupole couplings", "method": {"name": "r²SCAN+rVV10", "program": "our DFT code", "known_error": "In our tests on 74 crystals, none a known magnet or with a U, 83 quadrupole couplings lay typically 10% from the measured ones, but small ones can be far off, and in four salts with nearly degenerate d orbitals Fe's Mössbauer splittings were mostly 1.6 to 3 times too large."}, "notes": ["The gradients are for atoms at rest. Vzz is the tensor's principal value of largest size. A coupling is the size of eQVzz/h, for the isotope's tabulated quadrupole moment Q (Stone, IAEA, INDC(NDS)-0833, 2021). A site's number counts its element's sites in the structure's order.", "Spin–orbit coupling is left out, which can move the gradients at and beside Sb. In our tests it moved some heavy elements' by next to nothing, and Bi's in Bi₂Se₃ by over half.", "The gradient at Pd is what is left of large parts that cancel. In our repeats of gradients over 0.3 × 10²¹ V/m² that passed our other checks, our DFT code's and VASP's sizes differed by over a quarter at 3 of 36 sites of Pd and 12 of 55 of Pt.", "The gradients are those of the magnetic state, whose order, uneven filling of the orbitals or slight distortion can give a site a gradient or an asymmetry that the structure's symmetry forbids. Where it makes a site's atoms differ, the largest is given. An NQR line leaves out the hyperfine field of that order, which would split it."], "caution": "Some of these results are doubtful; see the notes after them.", "values": {"sites": {"Sr1": {"Vzz_1e21_V_per_m2": -1.66, "asymmetry": 0.0, "isotope": "87Sr", "quadrupole_coupling_size_MHz": 12.2, "highest_NQR_line_MHz": 2.04}, "Sr2": {"Vzz_1e21_V_per_m2": -1.14, "asymmetry": 0.12, "isotope": "87Sr", "quadrupole_coupling_size_MHz": 8.39, "highest_NQR_line_MHz": 1.4}, "Pd": {"Vzz_1e21_V_per_m2": 13.9, "asymmetry": 0.78, "isotope": "105Pd", "quadrupole_coupling_size_MHz": 221, "highest_NQR_line_MHz": 60.8}, "Sb": {"Vzz_1e21_V_per_m2": -7.4, "asymmetry": 0.12, "Vzz_axis": "at 89° to its shortest bond (to Pd)", "isotope": "121Sb", "quadrupole_coupling_size_MHz": 97.2, "highest_NQR_line_MHz": 29.1}}}, "structure": {"cell": {"a": 6.291, "b": 4.713, "c": 8.858, "beta": 110.04}, "sites": [["Sr", "2e", 0.194, 0.25, 0.4211], ["Sr", "2e", 0.7193, 0.25, 0.9389], ["Pd", "2e", 0.176, 0.25, 0.778], ["Sb", "2e", 0.6375, 0.25, 0.2875]], "relaxed_in": "r²SCAN+rVV10", "starting_structure": "a calculated one from the Alexandria database"}, "ground_state": {"method": "r²SCAN+rVV10", "program": "our DFT code", "energy_above_hull_meV_per_atom": 137, "magnetic_order": "antiferromagnetic"}, "notes_on_the_results": {"notes": ["By Löwdin's projections, Sb's p orbital along the axis of Vzz holds 1.35 electrons, and the two across it 1.27 each on average. These counts move charge from anions to cations, so they compare only between sites with like neighbours, and to about 0.03 electron. In our tests an imbalance of under 0.2 electron followed the gradient poorly.", "At Sr1, Sr2 and Pd, a coarser mesh of k-points may change the gradient by up to a quarter, or by 0.04 × 10²¹ V/m² where it is small.", "The remaining notes are on the crystal's structure and ground state.", "DFT often gives a metal weak moments that the real one lacks, so this one's may not be real."]}, "run_times": {"this_property": ["Our DFT code, r²SCAN+rVV10 single point with electric field gradients, 2 runs (16 atoms, spin-polarised): 62 s (360 k-points) and 1.9 min (196 k-points) on 16 vCPUs.", "Our DFT code, r²SCAN+rVV10 single point (16 atoms, 192 k-points, spin-polarised): 1.7 min on 16 vCPUs (Intel Xeon).", "Together these used 74 vCPU-minutes."]}}